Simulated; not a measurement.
{"film": "amorphous In–Ga oxide (In:Ga = 1:5)", "defect": "one added H", "method": "Plane-wave PAW DFT in VASP 6.6.1, with the potentials In_d, Ga_d_GW, Zn, O and H, at 450 eV, in a periodic amorphous cell of about 72 metal atoms, made self-consistent at the one k-point (¼, ¼, ¼). Each run begins with a rough one in PBEsol, which in a charged cell gives a BRMIX warning, as it starts from neutral atoms. Every run is a single point at a structure that r²SCAN relaxed in our DFT code, in a cell that a learned potential had quenched. A defect's structure is a minimum from a search about one site. It needn't be the lowest there, nor its charge the stable one. The cell has one defect for about 100 O, and a uniform background cancels any charge. Its O are matched to the perfect film's by the least movement, which also names any vacant site, and a distance from the defect is from the nearest of that site and its H. r²SCAN and LAK are meta-GGAs, and HSE06 is a screened hybrid. A shift is a core electron's binding energy, as XPS sees it, less its element's mean in the perfect cell. An initial-state shift has no hole, and is that of the depth of r²SCAN's 1s level, for the metals too. A shift with the hole comes from the cost in total energy of taking an electron from one atom's O 1s, In 3d, Ga 2p or Zn 2p shell and out of the cell, while the valence electrons relax, without spin, and the atoms and the other core electrons are held. That cost less the 1s level's depth is set against its mean over eight O, or two atoms of that metal, drawn at random from the perfect cell, and the difference is added to the initial-state shift. A defect's cell is aligned with the perfect one on the levels of the half of the atoms that lie furthest from the defect. The atoms described are any hydroxyl's O, the nearest metal to any H on metal and, where electrons are trapped, the nearby metal or pair of metals whose spheres gain most s electrons in r²SCAN. Beside an H, those must also match the metals that hold the electrons in our DFT code. If that leaves no O or no metal, the most changed one is added, which is that within 4 Å whose 1s level the defect moves most, up or down. In, Ga and Zn count as bonded to O within 2.65, 2.35 and 2.5 Å, and to H within 2.45, 2.2 and 2.25, and H to O within 1.3.", "film's_making": "The film is modelled by 8 cubic, periodic and stoichiometric cells of 180 atoms, with no surface and no hydrogen of their own. A learned potential cooled each from a melt, at 10 K/ps from 1,900 to 700 K, at no pressure. r²SCAN relaxed the cells to zero pressure, though a cube keeps a shear stress of about 1 GPa, and aged them: it put a vacancy (neutral, and +2) or a proton at each O, or a hydride beside each metal atom, relaxed, undid that and relaxed again, and kept any form that was over 0.04 eV lower with no O–O or metal–metal bond. A wider search can still find lower ones. A sputtered or ALD film isn't made so, and its structure may differ.", "known_errors": "An initial-state shift can have the wrong sign beside a defect: in our first 450 or so defects, r²SCAN's hole added 0.4 to 1.0 eV at a hydroxyl, and took 0.3 to 1.0 eV from a metal with trapped electrons, 0.2 ± 0.1 from a hydride's metal and 0.1 ± 0.2 from an O beside a vacancy. Beside a charged defect that was alone, with no free carriers, the shifts would be roughly 0.2 eV higher for each positive charge and lower for each negative one, which can be 100% of them, and that isn't added. The few drawn atoms leave the zero of the shifts with a hole unsure by about 0.04 eV, or 8% of a shift of 0.5 eV. In five defects' cells, a cutoff of 600 eV or four k-points moved r²SCAN's shifts by at most 0.01 eV, or 2% of their mean size. Between gases, such shifts were within about 5% of those of PySCF with all electrons, though each metal had only two or three gases. No larger cell was tried, and no second code has repeated a film.", "lab_check": "Against hydroxyls' measured O 1s shifts in eight crystalline hydroxides and oxyhydroxides, r²SCAN's were 14% (0.16 eV) off on average, mostly too small, which passes our bar of 25%. LAK's and HSE06's were 12% off. In amorphous InGaZnO₄, ZnGa₂O₄ and ZnAl₂O₄, seven separations of O 1s from a metal's line, less the same in that metal's own oxide, were 92% (0.23 eV) off in r²SCAN, which misses that bar, though the sources themselves scatter by 0.1 to 0.3 eV. The shifts of metal–metal bonds in GaSe and InSe had the right sign and were 33% too small, but are too few for a test. No shift at a vacancy or a hydride was checked.", "series": "XPS shifts: added H atoms in amorphous In–Ga oxide (In:Ga = 1:5)", "cell": {"name": "cell 7, site 85", "atoms_with_no_defect": "In12 Ga60 O108", "side_Å": 12.94, "film's_density_g/cm³": 5.5}, "charge": "+1", "hydrogen_is": "a hydroxyl", "atoms_within_4_Å_of_the_defect_or_described_below,_by_their_numbers_in_this_cell,_xyz_in_Å": "H 180: 0.00 0.00 0.00; O 167: 0.46 -0.16 0.84; O 170: -1.11 0.60 -1.75; Ga 61: 2.08 0.79 0.51; O 82: -1.48 1.72 1.18; O 74: 2.01 1.06 -1.28; In 1: -2.57 0.40 -0.10; O 144: 0.75 -1.78 -1.76; Ga 49: -0.96 -1.18 -2.25; In 8: -0.04 1.24 2.66; In 2: 0.17 -1.97 2.18; O 128: -2.16 -1.04 1.74; O 163: -2.35 -1.60 -0.98; O 132: 1.68 2.08 1.72; Ga 56: 0.95 -3.13 -0.45; O 85: -0.65 -3.20 0.65; O 141: 1.86 -2.56 1.06; Ga 50: 1.28 1.83 -2.76; O 96: 3.58 -0.23 0.36; O 150: 0.98 -0.51 3.46; Ga 65: -2.46 -2.74 0.77; Ga 44: -1.93 2.15 -2.63; Ga 64: -1.82 3.44 0.64", "atoms": [{"line": "O 1s of atom 167", "is": "a hydroxyl's O", "neighbours_(and_how_many_O_each_metal_has)": "Ga at 1.90 Å (4 O), In at 2.27 Å (6 O), In at 2.35 Å (6 O); H at 0.972 Å", "from_the_defect_Å": 0.97, "in_the_perfect_film": "Ga at 1.82 Å (4 O), In at 2.12 Å (6 O), In at 2.20 Å (6 O)", "moved_from_there_Å": 0.3, "initial-state_shift_in_r²SCAN_eV": 1.24, "of_which_the_change_from_the_perfect_film_eV": 1.5, "shift_with_the_hole_eV": {"r²SCAN": 1.88, "LAK": 2.04, "HSE06": 1.91}}, {"line": "Ga 2p of atom 61", "is": "the most changed metal within 4 Å", "neighbours": "O at 1.81, 1.82, 1.82 and 1.90 Å; nearest metal Ga at 2.67 Å", "from_the_defect_Å": 2.28, "in_the_perfect_film": "O at 1.80, 1.82, 1.85 and 1.88 Å; nearest metal Ga at 2.76 Å", "moved_from_there_Å": 0.41, "initial-state_shift_in_r²SCAN_eV": 0.28, "of_which_the_change_from_the_perfect_film_eV": 0.52, "shift_with_the_hole_eV": {"r²SCAN": 0.37, "LAK": 0.35, "HSE06": 0.37}}], "other_atoms_within_4_Å": {"columns": "the atom (and its neighbours), its distance from the defect in Å, its initial-state shift in r²SCAN, and the change in that from the perfect film, in eV", "rows": ["O 170 (InGa2) 2.16 0.35 0.20", "O 82 (In2Ga) 2.56 0.15 0.24", "O 74 (Ga3) 2.60 -0.24 0.11", "In 1 (6 O) 2.61 0.35 0.09", "O 144 (Ga3) 2.61 0.51 0.05", "Ga 49 (4 O) 2.72 0.46 0.10", "In 8 (6 O) 2.93 0.25 0.36", "In 2 (6 O) 2.94 0.52 0.37", "O 128 (In2Ga2) 2.96 0.67 0.18", "O 163 (InGa3) 3.01 0.91 0.10", "O 132 (InGa2) 3.18 0.77 0.48", "Ga 56 (4 O) 3.30 0.55 0.04", "O 85 (InGa2) 3.33 0.54 0.16", "O 141 (InGa2) 3.34 0.09 0.10", "Ga 50 (4 O) 3.55 0.07 0.07", "O 96 (Ga3) 3.60 0.02 0.26", "O 150 (In2Ga, was In3Ga) 3.63 0.34 0.14", "Ga 65 (5 O) 3.76 0.83 0.06", "Ga 44 (5 O) 3.91 0.40 0.14", "Ga 64 (4 O) 3.94 0.18 0.12"]}, "initial-state_shifts_in_r²SCAN_of_the_cell's_107_O_other_than_a_hydroxyl's": {"mean_change_from_the_perfect_film_of_the_11_within_4_Å_eV": 0.18, "greatest_eV": {"here": 1.11, "at_the_same_sites_in_the_perfect_film": 1.1}, "number_over_+0.8_eV": {"here": 4, "at_the_same_sites_in_the_perfect_film": 4}}, "rough_addition_to_the_shifts_beside_the_defect_if_it_were_alone,_with_no_background_or_free_carriers,_as_a_point_charge_in_the_film's_calculated_static_permittivity_eV": 0.22, "mean_seconds_for_one_hole_on_16_vCPUs,_with_the_last_two_starting_from_r²SCAN's_orbitals": {"the start in PBEsol": 404, "r²SCAN": 539, "LAK": 670, "HSE06": 3266}, "run_times": ["r²SCAN ground state, with core levels and field gradients, in VASP, 2 runs (180 to 181 atoms): 568 to 685 s each on 16 vCPUs (AMD EPYC, Intel Xeon).", "single points with a core hole in r²SCAN, then LAK, then HSE06, in VASP, 2 runs (181 atoms): 2,495 to 7,271 s each on 16 vCPUs (AMD EPYC, Intel Xeon).", "LAK ground state, with core levels and field gradients, in VASP (181 atoms): 1,053 s on 16 vCPUs (AMD EPYC).", "HSE06 ground state, with core levels and field gradients, in VASP (181 atoms): 2,801 s on 16 vCPUs (Intel Xeon)."]}